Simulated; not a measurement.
{"formula": "MgZnSe2", "space_group": "P-4m2", "property": "a dopant's or impurity's charge states, levels and formation energy", "of": {"defect": "Br on Se's site"}, "series": ["Guests on Se's site in MgZnSe2 (P-4m2)", "Br on Se's site in different crystals"], "results": {"r²SCAN+rVV10": {"method": {"name": "r²SCAN+rVV10 supercell at one k-point, searched from several starting structures in PBEsol, corrected for its size, and set against HSE06's band edges, with the energies of the states that are stable or nearly so from a larger supercell of 96 atoms", "program": "VASP 6.6.1 for the supercells and the alignment of the band edges, and our DFT code for the host's permittivities, gap in HSE06 and competing phases, with our own scripts for the search, the relaxations and the size correction", "known_error": "As it's run here, 16 levels of single donors were 0.12 eV from measured ones on average, or 39% of their mean depth. It gave no value for 4 more, which may be the harder ones. The tests of the method as it's run here weren't blind: the calculation, and our rules for which values count, were refined after results on those cases had been seen, though nothing was fitted to them. With earlier builds and no larger supercell, a blind test missed our pass mark on 20 donors, whose depths were 0.15 eV from measured ones on average (75% of the mean depth). Formation energies were checked only for 8 interstitial 3d metals in Si, and were 0.43 eV (16%) from measured ones on average, and mostly too low.", "formation_energies": "They are VASP's, all lowered by 0.02 eV, which is our DFT code's difference from it on single points at a charge of +1, each with its own elements. That is because VASP's PAW files here are lighter."}, "values": {"host_band_gap_in_HSE06_eV": 2.94, "stable_charges": [1, 0], "transition_levels": [{"charges": "+1/0", "rests_on": "a hydrogen-like model with r²SCAN's band mass", "above_valence_band_eV": 2.9, "below_conduction_band_eV": 0.04, "kind": "shallow donor"}], "formation_energy_with_fermi_level_at_valence_band_top_eV": {"+1": -1.17, "0": 1.74, "-1": 5.01}, "formation_energy_with_fermi_level_in_mid_gap_eV": 0.3, "growth_for_these_energies": {"favours_the_defect": "most", "chemical_potentials_from_elements_at_0_K_eV": {"Br": -1.92, "Se": -1.66}, "in_equilibrium_with": ["the phases into which the crystal would decompose, in its place", "elemental Zn", "solid ZnSe from the Materials Project", "solid MgSe from the Materials Project", "solid MgBr₂ from the Materials Project"]}}, "bader_charges": {"method": "Bader's partition of r²SCAN+rVV10's density in our DFT code, on VASP's structures and spins, in units of e. They are usually much smaller than formal charges.", "by_the_cell's_charge": {"+1": {"guest": -0.79, "atom_that_it_replaces": -1.25, "nearest_neighbours": [{"element": "Mg", "count": 2, "mean_charge": 1.65, "in_the_perfect_crystal": 1.65}, {"element": "Zn", "count": 2, "mean_charge": 0.86, "in_the_perfect_crystal": 0.85}]}}}, "second_code": {"method": "Our DFT code repeated the stable states in r²SCAN+rVV10 as single points on VASP's structures and spins, with its own PAW files and its own energies of the elements. It then searched each for a lower electronic state, with the spin free and the atoms held. The structures, the band edges, any change in a larger supercell and any hydrogen-like estimate are taken from the first calculation, so those aren't checked.", "formation_energy_from_the_elements_in_mid_gap": {"VASP_eV": 0.05, "dft_eV": 0.04}, "search_by_charge": {"+1": "It found no state more than 0.05 eV lower."}}}, "HSE06": {"method": {"name": "HSE06 supercell at one k-point, with the atoms relaxed from where r²SCAN+rVV10 left them after a search in PBEsol, and corrected for its size, with r²SCAN+rVV10's changes of energy in a larger supercell of 96 atoms", "program": "Our DFT code, after the semilocal runs in VASP 6.6.1, with our own scripts for the search, the relaxations and the size correction", "known_error": "As it's run here, 19 levels of single donors were 0.10 eV from measured ones on average, or 32% of their mean depth. It gave no value for 1 more, which may be the harder ones. The tests of the method as it's run here weren't blind: the calculation, and our rules for which values count, were refined after results on those cases had been seen, though nothing was fitted to them. With an earlier build of VASP, no larger supercell and the atoms held, a blind test missed our pass mark on 20 donors, whose depths were 0.13 eV from measured ones on average (59% of the mean depth)."}, "values": {"host_band_gap_eV": 2.94, "stable_charges": [1, 0], "transition_levels": [{"charges": "+1/0", "rests_on": "a hydrogen-like model with r²SCAN's band mass", "above_valence_band_eV": 2.9, "below_conduction_band_eV": 0.04, "kind": "shallow donor"}]}}, "DD-RSH-CAM": {"method": {"name": "DD-RSH-CAM supercell at one k-point, with the atoms relaxed from where r²SCAN+rVV10 left them after a search in PBEsol, and corrected for its size, with r²SCAN+rVV10's changes of energy in a larger supercell of 96 atoms", "program": "Our DFT code, after the semilocal runs in VASP 6.6.1, with our own scripts for the search, the relaxations and the size correction", "known_error": "As it's run here, 20 levels of single donors were 0.15 eV from measured ones on average, or 50% of their mean depth, and mostly too deep. The tests of the method as it's run here weren't blind: the calculation, and our rules for which values count, were refined after results on those cases had been seen, though nothing was fitted to them. With an earlier build of VASP, no larger supercell and the atoms held, a blind test missed our pass mark on 17 donors, whose depths were 0.19 eV from measured ones on average (79% of the mean depth)."}, "values": {"host_band_gap_eV": 3.75, "stable_charges": [1, 0], "transition_levels": [{"charges": "+1/0", "rests_on": "a hydrogen-like model with r²SCAN's band mass", "above_valence_band_eV": 3.71, "below_conduction_band_eV": 0.04, "kind": "shallow donor"}]}}}, "agreement": "The functionals r²SCAN+rVV10, HSE06 and DD-RSH-CAM agree that this defect can turn positive (a donor level), and that it is stable at a charge of +1 and 0. A level counts here however deep it is, and needn't dope the crystal. The one level that can be compared is (+1/0): r²SCAN+rVV10, HSE06 and DD-RSH-CAM make it shallow by the same hydrogen-like model, and differ by under 1% of the gap. These results aren't independent: the hybrids start from r²SCAN+rVV10's structures and spins, or from each other's, and try no other charge, and r²SCAN+rVV10 takes HSE06's band edges.", "formation_energy_from_the_elements_in_mid_gap": {"about": "The guest comes from its element at 0 K, and any atom that it replaces returns to its own, so no compound limits their chemical potentials. The Fermi level is in the middle of HSE06's gap, and each method has its own lowest charge there. The elements have r²SCAN's structures and magnetic orders in each method, but for weak moments and moves worth under 0.05 eV, and any change that r²SCAN found in a larger supercell is added in each. Unless it's noted otherwise, the r²SCAN and rev-vdW-DF2 values are VASP's, shifted by our DFT code's difference from it on single points in r²SCAN. The HSE06 value comes from the same code and supercells as its levels, with no dispersion forces. The rev-vdW-DF2 value comes from single points in VASP on r²SCAN's structures and spins, at each charge within 0.5 eV of the lowest in r²SCAN. HSE06's and rev-vdW-DF2's formation energies haven't been checked against measurements.", "r²SCAN+rVV10": {"program": "VASP, shifted towards our DFT code", "charge": 1, "energy_eV": 0.04}, "HSE06": {"program": "our DFT code", "charge": 1, "energy_eV": 0.02, "by_charge_with_fermi_level_at_valence_band_top_eV": {"+1": -1.45}}, "rev-vdW-DF2": {"program": "VASP, shifted towards our DFT code", "charge": 1, "energy_eV": 0.0}, "agreement": {"on_the_sign": "too near zero to tell", "spread_eV": 0.04}}, "explaining_quantities": {"about": "These are for the first supercell, and the charges that came out stable, except those whose energy is only an estimate. Each functional relaxes from the last one's structure, and stops once it's predicted to gain under 8 meV more (16 in r²SCAN, after its first step), so distances may be a few hundredths of an Å off its own minimum, or still the last one's. One k-point can split bonds that should be equal, by as much as 6% for a soft centre in a narrow gap, and so a splitting of that size doesn't show a real distortion. A guest's move off its site may be false too. Orbitals are Kohn–Sham ones at the supercell's one k-point, which misses the band edges, and count from that functional's own valence-band top with no correction for the cell's charge, so they aren't transition levels. The nearest atoms needn't all be bonded.", "host_band_edges_on_r²SCAN+rVV10's_structure_with_the_mean_potentials_aligned": {"r²SCAN+rVV10": {"valence_band_top_eV": 0.0, "conduction_band_bottom_eV": 2.42}, "HSE06": {"valence_band_top_eV": -0.35, "conduction_band_bottom_eV": 2.6}}, "host_static_permittivity_in_r²SCAN_principal_values": [7.8, 8.1, 8.1], "r²SCAN+rVV10": {"moments_and_shares": "within VASP's atomic spheres", "nearest_atoms_of_the_replaced_atom_Å": {"Zn": [2.46, 2.47], "Mg": [2.55, 2.55]}, "by_charge": {"+1": {"no_atom_moved_in_this_functional": true, "nearest_atoms_Å": {"Mg": [2.64, 2.64], "Zn": [2.8, 2.83]}, "guest_off_its_site_Å": 0.0, "largest_move_of_a_host_atom_Å": 0.36, "the_cell's_moment_μB": 0, "highest_filled_orbital": {"eV": -0.29, "percent_on_the_guest": 0}, "lowest_empty_orbital": {"eV": 3.25, "percent_on_the_guest": 2}}}}, "HSE06": {"moments_and_shares": "Hirshfeld's and Voronoi's, in our DFT code", "nearest_atoms_of_the_replaced_atom_Å": {"Zn": [2.47, 2.47], "Mg": [2.54, 2.54]}, "by_charge": {"+1": {"no_atom_moved_in_this_functional": true, "nearest_atoms_Å": {"Mg": [2.63, 2.64], "Zn": [2.81, 2.83]}, "guest_off_its_site_Å": 0.0, "largest_move_of_a_host_atom_Å": 0.36, "the_cell's_moment_μB": 0, "highest_filled_orbital": {"eV": -0.31, "percent_on_the_guest": 0}, "lowest_empty_orbital": {"eV": 3.84, "percent_on_the_guest": 3}}}}, "DD-RSH-CAM": {"moments_and_shares": "Hirshfeld's and Voronoi's, in our DFT code", "nearest_atoms_of_the_replaced_atom_Å": {"Zn": [2.48, 2.48], "Mg": [2.54, 2.54]}, "by_charge": {"+1": {"no_atom_moved_in_this_functional": true, "nearest_atoms_Å": {"Mg": [2.63, 2.63], "Zn": [2.81, 2.84]}, "guest_off_its_site_Å": 0.0, "largest_move_of_a_host_atom_Å": 0.36, "the_cell's_moment_μB": 0, "highest_filled_orbital": {"eV": -0.32, "percent_on_the_guest": 0}, "lowest_empty_orbital": {"eV": 4.65, "percent_on_the_guest": 3}}}}}, "structure": {"host": {"relaxed_in": "r²SCAN+rVV10", "relaxed_by": "our DFT code", "cell": {"a": 4.081, "c": 5.816}, "sites": [["Mg", "1a", 0, 0, 0], ["Zn", "1c", 0.5, 0.5, 0.5], ["Se", "2g", 0, 0.5, 0.2628]], "starting_structure": "an ordered model of a disordered alloy, made by putting other elements into a structure from the Materials Project or the Crystallography Open Database and relaxing it with the learned potential PET-OMat"}, "defect_in_r²SCAN+rVV10": {"supercell_vectors_Å": [[-4.081, -8.161, -5.816], [4.081, -8.161, 5.816], [-8.161, 4.081, 5.816]], "the_16_nearest_atoms_from_the_guest_by_charge_Å": {"+1": [["Mg", -0.01, 2.1, -1.59], ["Mg", 0.01, -2.1, -1.6], ["Zn", -2.33, 0.0, 1.56], ["Zn", 2.34, 0.01, 1.58], ["Se", -2.03, 2.06, 2.77], ["Se", -2.04, -2.06, 2.77], ["Se", 2.03, -2.06, 2.78], ["Se", 2.04, 2.07, 2.79], ["Se", 0.01, -4.05, 0.02], ["Se", 0.0, 4.05, 0.02], ["Se", -4.13, 0.0, -0.03], ["Se", 4.13, 0.01, -0.02], ["Se", 2.05, 2.03, -3.04], ["Se", -2.05, -2.03, -3.05], ["Se", 2.06, -2.03, -3.05], ["Se", -2.06, 2.04, -3.05]]}}}, "notes": {"on all the methods": ["Charges from +1 to −1 were calculated, in a supercell of 48 atoms whose images lie 10.8 Å apart. There, at one mean-value k-point, away from Γ, VASP relaxed 45 defect structures with PBEsol, and then, with r²SCAN+rVV10, the best at each charge that the defect held. A relaxation stops, often at its first step in the second functional, once it is predicted to gain under 4 meV more in the first or 8 meV in the second (16 after its first step), and that gain is counted. One that runs out of steps may have up to 50 meV left. The size correction (after Kumagai and Oba) uses a static permittivity of 7.8 to 8.1 by axis. Of the structures in PBEsol, 28 began from random distortions, at charges of +1, 0 and −1, and 13 of these came to no usable end. Where PBEsol left other forms near the best there, the lowest few were relaxed in r²SCAN+rVV10 too. Last, three in PBEsol began from the best structure of a nearby charge. That stage found no clearly lower state that is counted.", "Only the nearest neighbours are listed, so longer bonds may be left out.", "Every value leaves out spin–orbit coupling, which in r²SCAN+rVV10 narrows the host's gap by 0.12 eV (5%).", "The host was relaxed with its symmetry kept. On a coarser k-mesh that both codes took, VASP's gap with the supercell's PAW files differs from our DFT code's in HSE06 by −0.015 eV (−0.5%), and in DD-RSH-CAM by −0.023 eV (−0.6%).", "DD-RSH-CAM's share of exact exchange comes from the electronic permittivity in r²SCAN, and wasn't made self-consistent. Fitted to the screening in the random-phase approximation on r²SCAN's bands, its inverse range is 1.19 Å⁻¹.", "The search can still miss a lower structure. In 91 settled defects of a random sample, twelve further random starting structures at each charge that they held lowered the least energy at some Fermi level by over 0.1 eV in 11, in r²SCAN's first supercell. The median of those falls was 0.4 eV (17% of the gap), and the largest 1.9 eV. Counting unstable charges too, 27 of 424 states fell by over 0.1 eV. This record's values include no such further random structures.", "To scale any error here, 0.1 eV is 3.4% of this crystal's gap in HSE06. The tests and other runs of ours that the methods' notes cite mostly used earlier builds of the programs."], "on r²SCAN+rVV10": ["Aligned by the mean electrostatic potential, HSE06's valence-band top lies 0.35 eV below r²SCAN+rVV10's, and its conduction-band bottom 0.18 eV above r²SCAN+rVV10's, whose gap is 2.42 eV with the supercell's settings. Unless it is said below, a deep level stays put while those edges move, so its depth changes by that edge's shift.", "With r²SCAN+rVV10, VASP also relaxed the states that are stable or nearly so in a larger supercell, of 96 atoms whose images lie 14.2 Å apart, and corrected them likewise. That changed their energies by +0.01 eV at +1 and 0.00 eV at 0. The results include those changes, while the structures are the first cell's. Any other charge takes the change of the nearest one that was repeated. Counting from the valence-band top, the first cell alone gave (+1/0) shallow, about 0.038 eV from the conduction-band bottom by a hydrogen-like model.", "The level (+1/0) is shallow: no deeper state of its electron was found by a search that began in PBEsol, and a hydrogen-like model with a calculated band mass of 0.18 free-electron masses binds it by roughly 0.038 eV. No negative state was found to be stable in the gap (though the crossing (+1/−1) lies only 0.15 eV inside the conduction band).", "At a charge of +1, it has 2 Mg at 2.64 Å and 2 Zn at 2.81 Å, where Se had 2 Zn at 2.46 Å and 2 Mg at 2.55 Å.", "At a charge of −1 it or the atoms near it can rearrange, but the best such structure that was found misses being stable by 0.33 eV where it comes nearest: it has 2 Mg at 2.61 Å and 1 Zn at 2.67 Å, where Se had 2 Zn at 2.46 Å and 2 Mg at 2.55 Å (of which 1 Zn is now 4.08 Å away), and one Zn atom has moved 1.5 Å away from the defect's site.", "These energies put the crystal 29 meV per atom above its competing phases of other formulas, which is within the functional's error, so it is taken as level with them, which narrows the chemical potentials' range or fixes them.", "Br₂ is taken as no richer than at 1000 K and 1 bar, and all else is at 0 K. With the Fermi level less than 1.17 eV above the valence-band top its energy is below zero, so it would form until it had pushed the Fermi level back.", "HSE06 often makes so wide a gap too narrow, by a few tenths of an eV or, in the widest, by over 2 eV, so levels may lie further from one edge or both than is given, and one just inside the true gap may be missed. The edges' error also passes into the formation energies of charged states, and of those with a shallow or localised carrier.", "The chemical potentials rest on energies at 0 K in r²SCAN+rVV10, by our DFT code, of the elements, the host and any competing phases, each relaxed within its symmetry and searched for lower magnetic states in small cells. Those phases were picked from lists of known and predicted crystals by earlier calculations and learned potentials' estimates, so one may have been missed. Unmeasured cells that seem to be only the host with a little of the guest weren't counted."], "on HSE06": ["Our DFT code then relaxed the perfect cell and three of the defect's structures in HSE06, on the same lattice but without dispersion forces. The perfect cell's atoms moved by up to 0.01 Å, which gained 0.00 eV, and the defect's structures were given the same moves beforehand. The valence-band top and the gap of 2.94 eV are HSE06's by our DFT code for the crystal's own cell, whose atoms were relaxed likewise, but on a k-mesh and with its symmetry kept. That hardly changed the gap.", "At each structure's end our DFT code searched for a lower electronic state, with the net spin free. The atoms were held in that search, so it can miss a state that is lower only once they have moved. For the states that count it found none more than 0.03 eV lower.", "With r²SCAN+rVV10, VASP also relaxed the states that are stable or nearly so in a larger supercell, of 96 atoms whose images lie 14.2 Å apart, and corrected them likewise. That changed their energies by +0.01 eV at +1 and 0.00 eV at 0. HSE06 wasn't run in that cell, and its energies at those charges are given the same changes. Any other charge takes the change of the nearest one that was repeated.", "As the Fermi level rises through the gap, the defect's charge goes from +1 to 0. (+1/0) is shallow: no deeper state of its electron was found, and a hydrogen-like model with a calculated band mass of 0.18 free-electron masses binds it by roughly 0.038 eV. No negative state was found to be stable in the gap (though the crossing (+1/−1) lies only 0.26 eV inside the conduction band).", "Counting from the valence-band top, the study from r²SCAN+rVV10's energies, in the same gap, has (+1/0) shallow, about 0.038 eV from the conduction-band bottom by a hydrogen-like model.", "At a charge of +1, it has 2 Mg at 2.64 Å and 2 Zn at 2.82 Å, where Se had 2 Zn at 2.47 Å and 2 Mg at 2.55 Å.", "At a charge of −1 it can rearrange, but the best such structure that was found misses being stable by 0.55 eV where it comes nearest: it has 2 Mg at 2.61 Å and 1 Zn at 2.68 Å, where Se had 2 Zn at 2.47 Å and 2 Mg at 2.55 Å (of which 1 Zn is now 4.04 Å away), and one Zn atom has moved 1.5 Å away from the defect's site.", "The defect's own relaxation in HSE06 gained 0.00 eV at +1, 0.00 eV at 0 and 0.01 eV at −1.", "A shallow level's depth isn't the hybrid's own, since the model takes the mass and permittivity that the study in r²SCAN used. HSE06 often makes so wide a gap too narrow, by a few tenths of an eV or, in the widest, by over 2 eV, so levels may lie further from one edge or both than is given, and one just inside the true gap may be missed."], "on DD-RSH-CAM": ["Our DFT code then relaxed the perfect cell and three of the defect's structures in DD-RSH-CAM, on the same lattice but without dispersion forces. The perfect cell's atoms moved by up to 0.02 Å, which gained 0.04 eV, and the defect's structures were given the same moves beforehand. The valence-band top and the gap of 3.75 eV are DD-RSH-CAM's by our DFT code for the crystal's own cell, whose atoms were relaxed likewise, but on a k-mesh and with its symmetry kept. That widened the gap by 0.01 eV. DD-RSH-CAM's share of exact exchange falls from 100% at short range to 19% at long range, which is the inverse of the crystal's electronic permittivity, and is half way between at 0.4 Å.", "At each structure's end our DFT code searched for a lower electronic state, with the net spin free. The atoms were held in that search, so it can miss a state that is lower only once they have moved. For the states that count it found none more than 0.03 eV lower.", "With r²SCAN+rVV10, VASP also relaxed the states that are stable or nearly so in a larger supercell, of 96 atoms whose images lie 14.2 Å apart, and corrected them likewise. That changed their energies by +0.01 eV at +1 and 0.00 eV at 0. DD-RSH-CAM wasn't run in that cell, and its energies at those charges are given the same changes. Any other charge takes the change of the nearest one that was repeated.", "As the Fermi level rises through the gap, the defect's charge goes from +1 to 0. (+1/0) is shallow: no deeper state of its electron was found, and a hydrogen-like model with a calculated band mass of 0.18 free-electron masses binds it by roughly 0.038 eV. No negative state was found to be stable in the gap (though −1 misses by only 0.02 eV).", "Counting from the valence-band top, the study from r²SCAN+rVV10's energies, in HSE06's gap of 2.9 eV, has (+1/0) shallow, about 0.038 eV from the conduction-band bottom by a hydrogen-like model.", "At a charge of +1, it has 2 Mg at 2.63 Å and 2 Zn at 2.82 Å, where Se had 2 Zn at 2.47 Å and 2 Mg at 2.54 Å.", "At a charge of −1 it can rearrange, but the best such structure that was found misses being stable by 0.02 eV where it comes nearest: it has 2 Mg at 2.60 Å and 1 Zn at 2.67 Å, where Se had 2 Zn at 2.47 Å and 2 Mg at 2.54 Å (of which 1 Zn is now 4.00 Å away), and one Zn atom has moved 1.4 Å away from the defect's site.", "The defect's own relaxation in DD-RSH-CAM gained 0.00 eV at +1, 0.01 eV at 0 and 0.03 eV at −1.", "A shallow level's depth isn't the hybrid's own, since the model takes the mass and permittivity that the study in r²SCAN used."]}, "run_times": ["HSE06 single point, with a search for lower states, in our DFT code (48 atoms): 129 s on 8 vCPUs (AMD EPYC).", "HSE06 relaxation, with a search for lower states, in our DFT code, 4 runs (48 atoms): 86 to 207 s each on 8 vCPUs (AMD EPYC, Intel Xeon).", "HSE06 band edges of the host in our DFT code (4 atoms): 5 s on 16 vCPUs (AMD EPYC).", "HSE06 relaxation of the host's own cell in our DFT code (4 atoms): 27 s on 8 vCPUs (Intel Xeon).", "HSE06 band edges of the host in our DFT code (4 atoms): 19 s on 8 vCPUs (Intel Xeon).", "DD-RSH-CAM single point, with a search for lower states, in our DFT code (48 atoms): 221 s on 8 vCPUs (AMD EPYC).", "DD-RSH-CAM relaxation, with a search for lower states, in our DFT code, 4 runs (48 atoms): 173 to 657 s each on 8 vCPUs (AMD EPYC, Intel Xeon).", "DD-RSH-CAM band edges of the host in our DFT code (4 atoms): 6 s on 16 vCPUs (AMD EPYC).", "DD-RSH-CAM relaxation of the host's own cell in our DFT code (4 atoms): 16 s on 8 vCPUs (Intel Xeon).", "DD-RSH-CAM band edges of the host in our DFT code (4 atoms): 14 s on 8 vCPUs (Intel Xeon).", "HSE06 single point of a reference in our DFT code, 2 runs (3 to 4 atoms): 9 to 17 s each on 8 vCPUs (AMD EPYC).", "r²SCAN+rVV10 single point, with a search for lower states, in our DFT code, 2 runs (48 atoms): 32 to 41 s each on 8 vCPUs (AMD EPYC).", "r²SCAN+rVV10 single point of a reference in our DFT code, 2 runs (3 to 4 atoms): 3 s each on 8 vCPUs (AMD EPYC)."]}